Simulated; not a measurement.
{"formula": "RbK2TlI4", "space_group": "P2/m", "property": "phonon spectrum", "method": {"name": "harmonic phonons by finite displacements in r²SCAN+rVV10", "program": "The DFT code for the forces and phonopy 4.13 for the interpolation, with our own scripts for the force constants and sums", "known_error": "In our tests of r²SCAN on insulators without moments, the highest optical frequency at Γ, without any longitudinal shift, was typically 1.3% from the measured one (91 crystals) and the entropy at 298 K 1.2% (62), with nine in ten within about 6 and 4%, but one soft polar mode was 30% too low."}, "notes": ["The force constants are from frozen waves at 8 distinct wavevectors, on a superlattice that is at least 9 Å across.", "The LO–TO splitting is from Born charges and ε∞ found by perturbation theory with r²SCAN.", "The optical frequencies at Γ are without the shift of the longitudinal modes.", "On a superlattice under 10 Å across the displacements may be off by 5% or more, since it has few of the long waves on which they rest.", "The sums over the modes are given whether or not the crystal survives to each temperature, and leave out anharmonicity and thermal expansion.", "An instability between the calculated wavevectors could be missed, as could a weak one to a uniform strain.", "The Debye temperature is that of a Debye spectrum with the same mean frequency, and can lie far from the usual one, which rests on the sound waves.", "The dispersion's lines are in the reciprocal axes of the conventional cell, and run from Γ up to the wave that doubles the primitive cell. A point with * is interpolated, which is least sure for the lowest branches, and can make a real mode imaginary. At ζ = 0 the longitudinal modes have their shift for that direction. On a superlattice under 10 Å across, a low mode with * can be off by half or more, as one was in our test of HfVGe.", "Wavevectors q are in the reciprocal axes of the conventional cell.", "The vibrations are calculated without spin–orbit coupling, which can shift them with such heavy atoms.", "The remaining notes are on the crystal's structure and ground state.", "Without spin–orbit coupling, the gap in r²SCAN+rVV10 of a halide of Tl or Pb is typically about 10% too narrow.", "With spin–orbit coupling a gap in r²SCAN+rVV10 is usually too narrow, so it needn't be nearer the real one than the gap without."], "structure": {"cell": {"a": 8.643, "b": 4.989, "c": 8.683, "beta": 109.35}, "sites": [["Rb", "1a", 0, 0, 0], ["K", "1f", 0, 0.5, 0.5], ["K", "1g", 0.5, 0, 0.5], ["Tl", "1e", 0.5, 0.5, 0], ["I", "2m", 0.2539, 0, 0.7457], ["I", "2n", 0.2584, 0.5, 0.2582]], "relaxed_in": "r²SCAN+rVV10", "starting_structure": "a calculated one from the Alexandria database"}, "values": {"has_imaginary_modes": false, "highest_frequency_cm-1": 138, "optical_frequencies_at_gamma_cm-1": [23, 23, 39, 42, 49, 55, 55, 55, 61, 62, 68, 72, 79, 85, 90, 100, 104, 108, 114, 121, 124], "highest_longitudinal_frequency_at_gamma_cm-1": 138, "frequencies_at_zone_boundary_cm-1": {"q = (1/2, 0, 1/2)": [16, 16, 18, 18, 25, 30, 41, 50, 55, 56, 61, 63, 66, 71, 72, 79, 91, 92, 100, 108, 110, 114, 121, 122], "q = (1/2, 1/2, 1/2)": [21, 22, 23, 24, 38, 39, 43, 48, 55, 55, 55, 61, 62, 68, 71, 81, 86, 90, 102, 105, 109, 115, 122, 126], "q = (0, 1/2, 0)": [25, 29, 30, 30, 36, 36, 41, 49, 55, 56, 59, 61, 65, 65, 71, 81, 85, 93, 101, 104, 112, 115, 117, 125], "q = (1/2, 0, 0)": [26, 30, 33, 37, 38, 42, 43, 44, 48, 50, 51, 52, 54, 54, 71, 85, 88, 93, 101, 109, 113, 118, 125, 128], "q = (0, 0, 1/2)": [26, 29, 34, 38, 39, 39, 42, 44, 47, 48, 50, 53, 54, 58, 70, 85, 90, 101, 102, 104, 108, 113, 123, 138], "q = (1/2, 1/2, 0)": [30, 33, 33, 42, 43, 45, 45, 49, 50, 52, 53, 55, 57, 58, 59, 88, 91, 92, 103, 104, 108, 114, 122, 126], "q = (0, 1/2, 1/2)": [30, 33, 34, 40, 41, 47, 48, 49, 50, 53, 54, 55, 55, 56, 60, 89, 89, 90, 103, 108, 113, 114, 117, 123]}, "dispersion_cm-1": {"(ζ, 0, 0)": {"ζ = 0": [0, 0, 0, 23, 23, 39, 42, 50, 55, 55, 61, 61, 62, 69, 72, 79, 85, 90, 100, 107, 114, 120, 122, 132], "ζ = 1/8*": [9, 9, 11, 24, 25, 39, 41, 50, 55, 55, 59, 59, 62, 69, 70, 80, 86, 91, 100, 107, 114, 120, 122, 131], "ζ = 1/4*": [17, 18, 21, 28, 31, 41, 41, 48, 53, 53, 54, 56, 60, 64, 70, 82, 87, 92, 101, 108, 113, 119, 123, 130], "ζ = 3/8*": [23, 25, 30, 33, 38, 40, 41, 47, 48, 51, 52, 54, 56, 57, 70, 84, 88, 93, 101, 108, 113, 118, 125, 129], "ζ = 1/2": [26, 30, 33, 37, 38, 42, 43, 44, 48, 50, 51, 52, 54, 54, 71, 85, 88, 93, 101, 109, 113, 118, 125, 128]}, "(0, ζ, 0)": {"ζ = 0": [0, 0, 0, 23, 23, 39, 49, 50, 55, 55, 55, 61, 62, 69, 72, 80, 85, 90, 104, 107, 108, 121, 124, 131], "ζ = 1/8*": [8, 16, 20, 28, 31, 38, 47, 48, 51, 56, 57, 59, 59, 67, 68, 85, 86, 90, 104, 107, 108, 120, 123, 130], "ζ = 1/4*": [15, 29, 33, 35, 39, 43, 44, 45, 48, 53, 55, 56, 60, 64, 66, 85, 89, 91, 103, 105, 110, 118, 120, 127], "ζ = 3/8*": [21, 32, 32, 33, 39, 40, 40, 51, 52, 55, 56, 60, 63, 65, 66, 84, 86, 93, 102, 104, 112, 116, 118, 125], "ζ = 1/2": [25, 29, 30, 30, 36, 36, 41, 49, 55, 56, 59, 61, 65, 65, 71, 81, 85, 93, 101, 104, 112, 115, 117, 125]}, "(0, 0, ζ)": {"ζ = 0": [0, 0, 0, 23, 23, 39, 42, 50, 55, 55, 60, 61, 62, 69, 72, 79, 87, 96, 100, 104, 109, 114, 124, 138], "ζ = 1/8*": [8, 9, 11, 24, 25, 39, 41, 49, 55, 55, 59, 59, 62, 68, 70, 80, 88, 97, 100, 104, 109, 114, 124, 138], "ζ = 1/4*": [17, 17, 21, 28, 31, 41, 41, 47, 53, 53, 54, 57, 60, 64, 70, 82, 88, 99, 101, 104, 108, 113, 123, 138], "ζ = 3/8*": [23, 24, 30, 33, 38, 41, 41, 44, 48, 51, 52, 55, 57, 58, 70, 84, 89, 101, 101, 104, 108, 113, 123, 138], "ζ = 1/2": [26, 29, 34, 38, 39, 39, 42, 44, 47, 48, 50, 53, 54, 58, 70, 85, 90, 101, 102, 104, 108, 113, 123, 138]}}, "density_of_states": {"bin_width_cm-1": 10, "percent_of_modes": [0, 2, 9, 11, 13, 16, 11, 0, 9, 4, 11, 7, 7, 1]}, "mean_frequency_cm-1": 68, "mean_frequency_by_element_cm-1": {"Rb": 74, "K": 104, "Tl": 39, "I": 56}, "debye_temperature_of_the_mean_frequency_K": 130, "widest_gap_cm-1": 7, "branch_groups": [{"branches": 15, "range_cm-1": [0, 72], "kinetic_energy_percent": {"I": 69, "Tl": 20}}, {"branches": 9, "range_cm-1": [79, 138], "kinetic_energy_percent": {"K": 59, "Rb": 23, "I": 18}}], "zero_point_energy_meV_per_atom": 12.6, "vibrational_free_energy_meV_per_atom": {"50 K": 9, "100 K": -3, "200 K": -43, "298 K": -95, "600 K": -301, "1000 K": -634}, "vibrational_entropy_J_per_K_mol_atoms": {"50 K": 15.5, "100 K": 29.8, "200 K": 46.3, "298 K": 56.1, "600 K": 73.4, "1000 K": 86.1}, "isochoric_heat_capacity_J_per_K_mol_atoms": {"50 K": 18.0, "100 K": 22.7, "200 K": 24.4, "298 K": 24.7, "600 K": 24.9, "1000 K": 24.9}, "isochoric_specific_heat_at_298_K_J_per_g_K": 0.225, "mean_on_site_force_constant_N_per_m": {"Rb": 31, "K": 26, "Tl": 21, "I": 27}, "rms_displacement_along_one_axis_at_298_K_Å": {"Rb": 0.184, "K": 0.187, "Tl": 0.194, "I": 0.185}, "rms_displacement_along_one_axis_at_0_K_Å": {"Rb": 0.058, "K": 0.07, "Tl": 0.05, "I": 0.054}, "rms_displacement_by_axis_at_298_K_Å": {"Rb": {"a": 0.192, "b": 0.18, "c": 0.183}, "K": {"a": 0.19, "b": 0.181, "c": 0.193}, "Tl": {"a": 0.196, "b": 0.192, "c": 0.196}, "I": {"a": 0.189, "b": 0.18, "c": 0.189}}}, "ground_state": {"method": "r²SCAN+rVV10", "program": "dft", "energy_above_hull_meV_per_atom": 9, "magnetic_order": "none"}, "notes_on_the_results": {"notes": ["The zone's boundary is listed only where a wave doubles the cell. The softest mode there has 51% of its kinetic energy on I and 42% on Tl."]}, "run_times": {"this_property": ["r²SCAN+rVV10 single point, 25 runs (8 atoms, 64 k-points): 26 to 56 s each on 4 vCPUs (Intel Xeon), summing to 17 min.", "r²SCAN+rVV10 single point, 53 runs (16 atoms, 32 k-points): 7 to 33 s each on 16 vCPUs, summing to 18 min.", "r²SCAN DFPT permittivity and Born charges with their ground state (8 atoms, 32 k-points, further k-points of its own for the field's response): 26 s on 16 vCPUs (Intel Xeon).", "phonopy, phonon spectrum and thermal properties from given force constants (8 atoms): 3 s on 4 vCPUs (Intel Xeon).", "phonopy, phonon density of states from given force constants (8 atoms): 2 s on 4 vCPUs (Intel Xeon).", "phonopy, phonon dispersion from given force constants (8 atoms): 3 s on 4 vCPUs (Intel Xeon).", "Together these used 6.2 vCPU-hours."]}}